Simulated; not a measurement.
{"material": "amorphous Si₀.₈Pr₀.₂O₁.₉ on GaN", "family": "amorphous insulators on GaN and silicon carbide", "design": {"channel": "GaN", "host": "Si", "guest": "Pr", "share": 0.2, "nitrogen": 0}, "what": "one cell of amorphous Si₀.₈Pr₀.₂O₁.₉", "formula": "Pr8O76Si32", "method": "Quenched from the melt with the learned potential PET-MAD, which also gave the vibrations, and relaxed with its cell in r²SCAN (our DFT code). The gap with vibrations is from one snapshot, so its difference from the gap at rest is noisy. A gap is at Γ. It passes over one filled level for every 20 anions, and up to as many empty ones that are spread over fewer than ten atoms. The optical permittivity is from r²SCAN in VASP.", "check_against_measurements": {"summary": "Barriers for holes were compared with 18 photoemission values from three groups, mostly of simple oxides on GaN. A change of insulator within one group's values was 0.63 eV off, against 1.03 eV for predicting no change, but among the metal oxides alone it was hardly better than predicting no change. Barriers for electrons failed the same check (1.6 eV off, no better than no change), and oxynitrides, the interface's own dipole and the other properties are unchecked.", "properties": {"barrier for holes": {"bar": "missed, with an error in a change of 0.63 eV, where 0.5 was allowed and predicting no change gives 1.03", "least_change_taken_as_resolved": "0.65 eV"}}, "failed": {"barrier for electrons": "an error in a change of 1.63 eV, against a bar of 0.50 and 1.60 for predicting no change"}}, "known_limit": "Against 12 measured cases on GaN and SiC, ten of this method's conduction edges were within about 0.8 eV, as often high as low. MgO's was about 3 eV too low, and that of an oxide of Al and Ti 1.5 eV too high. So a change in the barrier for electrons between insulators was no better than predicting none. Where our DFT code holds a lanthanide's 4f shell in the core, it uses pslibrary's PAW files with an added f projector. That projector was set by agreement with VASP, so a repeat in VASP isn't wholly independent.", "caveats": ["The learned potential treated Pr as La. DFT has Pr with its 4f shell in the core, so the edges leave out any 4f levels.", "By our own rule, a cell is partly crystallised if its cations' strongest Bragg peak is over half a perfect crystal's. Glassy ones have 0.15 to 0.4 of it, and some lie between.", "The hybrid's gaps of these glasses can miss those of real films by about 2 eV either way. Silica's is 9.9 eV against a measured 8.9 (Afanas'ev and Stesmans, 2000), and MgO's barriers on GaN are 2.3 eV for holes and 0.1 for electrons, against a measured 1.2 and 2.8 (Supardan and colleagues, 2019)."], "quench_ps": 14.1, "partly_crystallised": false, "density_g_cm3": 3.303, "optical_permittivity_zz": 2.579, "gap_ev": {"r2scan": 5.143, "hse06": 6.226, "dielectric_dependent_pbe0": 8.338, "dielectric_dependent_pbe0_with_vibrations": 8.059}, "cations": {"Pr": {"anions_around": 6.75, "median_bond_angstrom": 2.525}, "Si": {"anions_around": 4.031, "median_bond_angstrom": 1.629}}, "largest_force_left_ev_angstrom": 0.029, "structure_from_learned_potential": {"lattice_angstrom": [[11.791, 0.0, 0.0], [0.0, 11.791, 0.0], [0.0, 0.0, 11.791]], "sites_fractional": [["O", 0.2287, 0.8312, 0.6491], ["Pr", 0.2702, 0.0852, 0.9473], ["O", 0.8313, 0.1233, 0.9583], ["O", 0.9654, 0.1267, 0.4733], ["Si", 0.7787, 0.2399, 0.002], ["O", 0.7941, 0.2417, 0.1374], ["Si", 0.0415, 0.9689, 0.7897], ["O", 0.8778, 0.9822, 0.341], ["Si", 0.654, 0.0419, 0.7289], ["O", 0.4505, 0.2981, 0.6904], ["O", 0.6588, 0.1539, 0.6525], ["Si", 0.8413, 0.4737, 0.9073], ["O", 0.2139, 0.7761, 0.2247], ["Si", 0.6674, 0.9565, 0.08], ["O", 0.9293, 0.8108, 0.2086], ["O", 0.734, 0.9213, 0.9614], ["Si", 0.3986, 0.9319, 0.4631], ["Si", 0.5551, 0.1458, 0.9528], ["O", 0.6154, 0.3354, 0.5173], ["Si", 0.3619, 0.7944, 0.924], ["O", 0.1112, 0.9998, 0.3662], ["O", 0.2201, 0.1883, 0.285], ["O", 0.2099, 0.9943, 0.1664], ["O", 0.9046, 0.7046, 0.6363], ["O", 0.3195, 0.8787, 0.0287], ["Si", 0.9856, 0.0006, 0.4223], ["O", 0.3018, 0.076, 0.7512], ["O", 0.7187, 0.5141, 0.9683], ["Si", 0.1982, 0.419, 0.7299], ["O", 0.5363, 0.9092, 0.4567], ["O", 0.236, 0.4398, 0.4418], ["Si", 0.0337, 0.5148, 0.0746], ["O", 0.3358, 0.81, 0.4499], ["O", 0.125, 0.4145, 0.8505], ["O", 0.6593, 0.3267, 0.3001], ["O", 0.5678, 0.4946, 0.1348], ["O", 0.116, 0.8136, 0.0282], ["Si", 0.8805, 0.7926, 0.5253], ["Si", 0.213, 0.8594, 0.1211], ["O", 0.6475, 0.2485, 0.9646], ["O", 0.5302, 0.6739, 0.258], ["Si", 0.6356, 0.7466, 0.2091], ["Si", 0.7833, 0.3277, 0.2432], ["O", 0.4567, 0.7124, 0.9761], ["Pr", 0.2088, 0.3845, 0.2563], ["Pr", 0.8597, 0.5174, 0.5497], ["Si", 0.6247, 0.4135, 0.405], ["O", 0.029, 0.5183, 0.448], ["O", 0.8515, 0.3359, 0.934], ["O", 0.3671, 0.9758, 0.5914], ["O", 0.0421, 0.6961, 0.838], ["Pr", 0.6528, 0.7221, 0.9096], ["O", 0.0487, 0.5331, 0.2077], ["O", 0.1714, 0.9368, 0.8213], ["Si", 0.8307, 0.0009, 0.8987], ["Pr", 0.0512, 0.7016, 0.3142], ["O", 0.6064, 0.9277, 0.6682], ["O", 0.9808, 0.8703, 0.7194], ["O", 0.89, 0.3087, 0.5656], ["O", 0.7588, 0.8574, 0.5324], ["Pr", 0.3793, 0.5158, 0.9786], ["Si", 0.1509, 0.5237, 0.5077], ["O", 0.8793, 0.2976, 0.3382], ["Si", 0.2206, 0.0522, 0.2968], ["Si", 0.1462, 0.3341, 0.9655], ["O", 0.5072, 0.4718, 0.3591], ["O", 0.1846, 0.6613, 0.4971], ["O", 0.3235, 0.464, 0.7635], ["O", 0.3738, 0.6671, 0.6166], ["O", 0.5183, 0.5097, 0.6438], ["O", 0.8251, 0.7451, 0.839], ["O", 0.2659, 0.3554, 0.027], ["O", 0.7207, 0.5061, 0.4231], ["Si", 0.4858, 0.5415, 0.2429], ["Si", 0.5062, 0.6473, 0.6471], ["O", 0.8602, 0.4857, 0.7754], ["O", 0.2602, 0.7043, 0.8928], ["O", 0.0577, 0.3781, 0.063], ["O", 0.5789, 0.0694, 0.8402], ["O", 0.1349, 0.5892, 0.0147], ["Si", 0.8301, 0.8898, 0.2521], ["O", 0.9814, 0.8869, 0.502], ["Si", 0.6246, 0.1965, 0.5245], ["Pr", 0.341, 0.1867, 0.5879], ["O", 0.5869, 0.7195, 0.5601], ["Si", 0.9368, 0.7498, 0.7657], ["O", 0.3813, 0.8782, 0.8161], ["Si", 0.2795, 0.7439, 0.5559], ["O", 0.5058, 0.146, 0.4877], ["O", 0.51, 0.4475, 0.8624], ["O", 0.1355, 0.5077, 0.6455], ["O", 0.1794, 0.2956, 0.6759], ["Si", 0.2917, 0.9379, 0.7209], ["O", 0.4282, 0.1846, 0.9627], ["O", 0.5831, 0.0597, 0.06], ["Si", 0.8675, 0.2244, 0.4593], ["O", 0.9623, 0.9662, 0.9059], ["O", 0.8856, 0.6987, 0.4291], ["O", 0.7103, 0.6601, 0.1277], ["O", 0.3363, 0.0136, 0.3682], ["Si", 0.461, 0.4233, 0.7377], ["O", 0.5968, 0.8423, 0.1142], ["O", 0.0307, 0.0858, 0.7229], ["Pr", 0.9846, 0.2605, 0.742], ["O", 0.3606, 0.5169, 0.1962], ["O", 0.743, 0.1657, 0.456], ["Si", 0.7006, 0.5239, 0.1067], ["O", 0.7845, 0.0168, 0.7705], ["O", 0.9245, 0.5408, 0.9966], ["O", 0.7189, 0.8119, 0.2944], ["Si", 0.1303, 0.7073, 0.9411], ["O", 0.1166, 0.2087, 0.9243], ["O", 0.7917, 0.4523, 0.1788], ["Si", 0.622, 0.8532, 0.5514], ["O", 0.7689, 0.9794, 0.1652], ["O", 0.5407, 0.6907, 0.7694]]}, "structure_after_r2scan": {"lattice_angstrom": [[11.586, -0.193, -0.226], [-0.193, 12.071, 0.254], [-0.226, 0.254, 11.665]], "sites_fractional": [["O", 0.2378, 0.8117, 0.6466], ["Pr", 0.2541, 0.072, 0.9391], ["O", 0.8504, 0.1343, 0.997], ["O", 0.9587, 0.1309, 0.4641], ["Si", 0.7796, 0.2471, 0.9987], ["O", 0.7793, 0.2746, 0.131], ["Si", 0.0325, 0.967, 0.7808], ["O", 0.8885, 0.9548, 0.3582], ["Si", 0.6648, 0.056, 0.7393], ["O", 0.4449, 0.2898, 0.6833], ["O", 0.6467, 0.1564, 0.651], ["Si", 0.8343, 0.47, 0.8965], ["O", 0.2117, 0.7729, 0.2336], ["Si", 0.6889, 0.9623, 0.0793], ["O", 0.9388, 0.8112, 0.2015], ["O", 0.7599, 0.9381, 0.9611], ["Si", 0.4023, 0.9333, 0.4671], ["Si", 0.5551, 0.1343, 0.9516], ["O", 0.6056, 0.335, 0.5136], ["Si", 0.3529, 0.7987, 0.9367], ["O", 0.1179, 0.0093, 0.3834], ["O", 0.226, 0.1841, 0.2776], ["O", 0.197, 0.9888, 0.1708], ["O", 0.9051, 0.7119, 0.6483], ["O", 0.3092, 0.8825, 0.0343], ["Si", 0.9909, 0.0047, 0.4383], ["O", 0.2913, 0.0617, 0.7466], ["O", 0.7148, 0.4955, 0.9615], ["Si", 0.1989, 0.413, 0.7202], ["O", 0.543, 0.9122, 0.4805], ["O", 0.2292, 0.4413, 0.4268], ["Si", 0.0359, 0.501, 0.0707], ["O", 0.345, 0.8108, 0.4507], ["O", 0.1235, 0.4114, 0.8383], ["O", 0.6558, 0.3425, 0.3006], ["O", 0.566, 0.5003, 0.1237], ["O", 0.1065, 0.8089, 0.0329], ["Si", 0.8927, 0.8028, 0.5361], ["Si", 0.2035, 0.858, 0.1294], ["O", 0.651, 0.2349, 0.9422], ["O", 0.5349, 0.6749, 0.2393], ["Si", 0.6433, 0.7436, 0.1862], ["Si", 0.779, 0.3485, 0.2424], ["O", 0.4562, 0.7277, 0.99], ["Pr", 0.2215, 0.3805, 0.2403], ["Pr", 0.869, 0.5251, 0.5609], ["Si", 0.6224, 0.4214, 0.4059], ["O", 0.0199, 0.5203, 0.4401], ["O", 0.852, 0.333, 0.9144], ["O", 0.3629, 0.9729, 0.5922], ["O", 0.0209, 0.7, 0.8506], ["Pr", 0.6162, 0.7855, 0.8729], ["O", 0.0522, 0.5106, 0.2062], ["O", 0.1596, 0.9157, 0.8028], ["Si", 0.855, 0.0319, 0.915], ["Pr", 0.0453, 0.6812, 0.3007], ["O", 0.641, 0.9289, 0.6932], ["O", 0.9257, 0.8791, 0.7617], ["O", 0.8934, 0.3078, 0.5664], ["O", 0.7621, 0.8506, 0.5353], ["Pr", 0.3997, 0.5242, 0.9597], ["Si", 0.1493, 0.5208, 0.493], ["O", 0.8768, 0.3059, 0.3363], ["Si", 0.2214, 0.0517, 0.2967], ["Si", 0.157, 0.3363, 0.9577], ["O", 0.5051, 0.4792, 0.3516], ["O", 0.1858, 0.6571, 0.481], ["O", 0.3283, 0.4554, 0.755], ["O", 0.3748, 0.6483, 0.6026], ["O", 0.5276, 0.5018, 0.6513], ["O", 0.7879, 0.7164, 0.8422], ["O", 0.2795, 0.3663, 0.0162], ["O", 0.72, 0.5118, 0.4356], ["Si", 0.4865, 0.546, 0.2294], ["Si", 0.4981, 0.6306, 0.6671], ["O", 0.8541, 0.4942, 0.7648], ["O", 0.2502, 0.7117, 0.8979], ["O", 0.0687, 0.3713, 0.0563], ["O", 0.5776, 0.0535, 0.8442], ["O", 0.1325, 0.5877, 0.0177], ["Si", 0.8422, 0.8784, 0.2561], ["O", 0.9881, 0.9077, 0.5421], ["Si", 0.6144, 0.2003, 0.5184], ["Pr", 0.3291, 0.1778, 0.5867], ["O", 0.5894, 0.7311, 0.6212], ["Si", 0.9061, 0.7458, 0.7836], ["O", 0.3824, 0.8763, 0.8216], ["Si", 0.2833, 0.7345, 0.5482], ["O", 0.4932, 0.1463, 0.4811], ["O", 0.5115, 0.4137, 0.8673], ["O", 0.1369, 0.5015, 0.6323], ["O", 0.1775, 0.2916, 0.6707], ["Si", 0.2864, 0.9259, 0.7161], ["O", 0.4239, 0.1579, 0.9625], ["O", 0.6016, 0.0606, 0.0644], ["Si", 0.8648, 0.23, 0.4574], ["O", 0.9906, 0.008, 0.9086], ["O", 0.9099, 0.7199, 0.4374], ["O", 0.7097, 0.6654, 0.0993], ["O", 0.3421, 0.0085, 0.3626], ["Si", 0.4644, 0.4066, 0.7386], ["O", 0.6121, 0.8481, 0.0954], ["O", 0.0347, 0.0758, 0.6996], ["Pr", 0.9861, 0.2449, 0.7406], ["O", 0.3587, 0.5218, 0.1791], ["O", 0.7353, 0.1729, 0.4562], ["Si", 0.7011, 0.531, 0.0919], ["O", 0.7998, 0.0736, 0.7889], ["O", 0.9234, 0.5261, 0.9918], ["O", 0.7276, 0.7964, 0.2832], ["Si", 0.1209, 0.7067, 0.9483], ["O", 0.1252, 0.2126, 0.9205], ["O", 0.7915, 0.4759, 0.1865], ["Si", 0.6318, 0.8548, 0.5742], ["O", 0.7859, 0.9789, 0.1755], ["O", 0.4956, 0.6481, 0.8019]]}, "run_times": ["r²SCAN and HSE06 on the channel's crystal in our DFT code (4 atoms): 11 s on 16 vCPUs (Intel Xeon).", "melt, quench and vibrations of the glass with PET-MAD, 6 runs (116 atoms): 1,604 to 2,336 s each on 4 vCPUs (AMD EPYC).", "r²SCAN relaxation of the glass in our DFT code, 6 runs (116 atoms): 221 to 1,203 s each on 16 vCPUs (Intel Xeon).", "levels of the glass in our DFT code, once with HSE06 and twice with dielectric-dependent PBE0, 6 runs (116 atoms): 194 to 666 s each on 16 vCPUs (AMD EPYC, Intel Xeon).", "melt and quench of the insulator on the channel with PET-MAD, 10 runs (293 atoms): 952 to 1,759 s each on 16 vCPUs (AMD EPYC, Intel Xeon).", "r²SCAN relaxation of the stack in our DFT code, 10 runs (383 atoms): 483 to 1,745 s each on 16 vCPUs (Intel Xeon)."]}